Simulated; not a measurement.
{"formula": "Hf2ON2", "space_group": "P2/c", "property": "electric field gradients and quadrupole couplings", "method": {"name": "r²SCAN", "program": "dft", "known_error": "In our tests on 74 crystals, 83 quadrupole couplings of various elements lay typically 10% from the measured ones, and within 25% four times in five, though small ones can be far off."}, "notes": ["The gradients are for atoms at rest. Vzz is the tensor's principal value of largest size. A coupling is the size of eQVzz/h, for the isotope's tabulated quadrupole moment Q (Stone, IAEA, INDC(NDS)-0833, 2021). A site's number counts its element's sites in the structure's order.", "Spin–orbit coupling is left out, which can move the gradients at and beside Hf. In our tests it moved some heavy elements' by next to nothing, and Bi's in Bi₂Se₃ by over half.", "The remaining notes are on the crystal's structure and ground state.", "The gap in r²SCAN is typically 20 to 30% too narrow, by our tests."], "caution": "Some of these results are doubtful; see the notes after them.", "values": {"sites": {"Hf1": {"Vzz_1e21_V_per_m2": 19.0, "asymmetry": 0.6, "isotope": "177Hf", "quadrupole_coupling_size_MHz": 1548, "highest_NQR_line_MHz": 319}, "Hf2": {"Vzz_1e21_V_per_m2": -27.3, "asymmetry": 0.86, "isotope": "177Hf", "quadrupole_coupling_size_MHz": 2227, "highest_NQR_line_MHz": 439}, "O": {"Vzz_1e21_V_per_m2": -2.65, "asymmetry": 0.42, "isotope": "17O", "quadrupole_coupling_size_MHz": 1.64, "highest_NQR_line_MHz": 0.477}, "N1": {"Vzz_1e21_V_per_m2": -1.39, "asymmetry": 0.31, "Vzz_axis": "at 35° to its shortest bond (to Hf)", "isotope": "14N", "quadrupole_coupling_size_MHz": 0.689, "highest_NQR_line_MHz": 0.57}, "N2": {"Vzz_1e21_V_per_m2": -0.62, "asymmetry": 0.21, "Vzz_axis": "at 39° to its shortest bond (to Hf)", "isotope": "14N", "quadrupole_coupling_size_MHz": 0.307, "highest_NQR_line_MHz": 0.246}, "N3": {"Vzz_1e21_V_per_m2": -1.31, "asymmetry": 0.56, "Vzz_axis": "at 44° to its shortest bond (to Hf)", "isotope": "14N", "quadrupole_coupling_size_MHz": 0.65, "highest_NQR_line_MHz": 0.578}}}, "structure": {"cell": {"a": 5.797, "b": 5.474, "c": 7.904, "beta": 94.74}, "sites": [["Hf", "4g", 0.2115, 0.0117, 0.1453], ["Hf", "4g", 0.2787, 0.4999, 0.8569], ["O", "4g", 0.3502, 0.3476, 0.6015], ["N", "2e", 0, 0.307, 0.25], ["N", "2f", 0.5, 0.2144, 0.25], ["N", "4g", 0.1528, 0.1526, 0.9003]], "relaxed_in": "r²SCAN", "starting_structure": "a calculated one from the Materials Project"}, "ground_state": {"method": "r²SCAN", "program": "dft", "energy_above_hull_meV_per_atom": 96, "magnetic_order": "none"}, "notes_on_the_results": {"notes": ["By Löwdin's projections, N1's p orbital along the axis of Vzz holds 1.46 electrons, and the two across it 1.42 each on average; N2's p orbital along the axis of Vzz holds 1.46 electrons, and the two across it 1.44 each on average; N3's p orbital along the axis of Vzz holds 1.47 electrons, and the two across it 1.43 each on average. These counts move charge from anions to cations, so they compare only between sites with like neighbours, and to about 0.03 electron. In our tests an imbalance of under 0.2 electron followed the gradient poorly.", "Where the asymmetry is near 1, Vzz's sign and axis say little.", "The remaining notes are on the crystal's structure and ground state.", "The crystal lies 96 meV per atom above another structure of this formula, one from the Materials Project in space group P1."]}, "run_times": {"this_property": ["r²SCAN single point with electric field gradients (20 atoms, 160 k-points): 18 s on 16 vCPUs (Intel Xeon).", "r²SCAN single point (20 atoms, 160 k-points): 22 s on 16 vCPUs (Intel Xeon).", "Together these used 11 vCPU-minutes."]}}